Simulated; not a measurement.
{"formula": "LaIrAsF", "space_group": "P4/nmm", "property": "electric field gradients and quadrupole couplings", "method": {"name": "r²SCAN", "program": "dft", "known_error": "These runs use's own PAW data, which differ from the ground state's."}, "notes": ["The gradients are for atoms at rest. Vzz is the tensor's principal value of largest size. A coupling is the size of eQVzz/h, for the isotope's tabulated quadrupole moment Q (Stone, IAEA, INDC(NDS)-0833, 2021).", "Spin–orbit coupling is left out, which can move the gradients at and beside Ir. In our tests it moved some heavy elements' by next to nothing, and Bi's in Bi₂Se₃ by over half."], "caution": "Some of these results are doubtful; see the notes after them.", "values": {"sites": {"La": {"Vzz_1e21_V_per_m2": -4.58, "asymmetry": 0.0, "isotope": "139La", "quadrupole_coupling_size_MHz": 22.8, "highest_NQR_line_MHz": 4.89}, "Ir": {"Vzz_1e21_V_per_m2": -8.52, "asymmetry": 0.0, "Vzz_axis": "along c", "isotope": "191Ir", "quadrupole_coupling_size_MHz": 168, "highest_NQR_line_MHz": 84.0}, "As": {"Vzz_1e21_V_per_m2": -9.28, "asymmetry": 0.0, "isotope": "75As", "quadrupole_coupling_size_MHz": 69.8, "highest_NQR_line_MHz": 34.9}, "F": {"Vzz_1e21_V_per_m2": 1.0, "asymmetry": 0.0}}}, "structure": {"origin_choice": 2, "cell": {"a": 4.062, "c": 8.641}, "sites": [["La", "2c", 0.25, 0.25, 0.3123], ["Ir", "2a", 0.75, 0.25, 0], ["As", "2c", 0.25, 0.25, 0.8334], ["F", "2b", 0.75, 0.25, 0.5]], "relaxed_in": "r²SCAN", "starting_structure": "a calculated one from the Alexandria database"}, "ground_state": {"method": "r²SCAN", "program": "dft", "energy_above_hull_meV_per_atom": 50, "magnetic_order": "none"}, "notes_on_the_results": {"notes": ["By Löwdin's projections in the DFT code, Ir's d orbitals hold 8.04 electrons, and dxy + dx²−y² − (dxz + dyz)/2 − dz² is −0.06, with z along the axis of Vzz. These counts move charge from anions to cations, so they compare only between sites with like neighbours, and to about 0.03 electron. A positive imbalance makes Vzz more positive, but uneven p orbitals, which aren't counted, often outweigh it.", "The gradient at Ir is less sure than the known error says.", "At La, As and F, a coarser mesh of k-points may change the gradient by up to a quarter, or by 0.04 × 10²¹ V/m² where it is small.", "The remaining notes are on the crystal's structure and ground state.", "The ground state's bands, in r²SCAN, touch or overlap only slightly, and that functional can close a real gap."]}, "run_times": {"this_property": ["r²SCAN single point with electric field gradients (8 atoms, 2,700 k-points): 64 s on 4 vCPUs (Intel Xeon).", "r²SCAN single point with electric field gradients on a coarser k-mesh as a check (8 atoms, 1,210 k-points): 18 s on 4 vCPUs (Intel Xeon).", "r²SCAN single point (8 atoms, 576 k-points): 27 s on 4 vCPUs (AMD EPYC).", "Together these used 7.3 vCPU-minutes."]}}